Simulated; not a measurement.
{"formula": "Ba2TeS", "space_group": "P6_3/mmc", "property": "refractive index and optical absorption", "method": {"name": "r²SCAN+rVV10 by independent particles, moved to HSE06's gap, without excitons, local fields, phonons or spin–orbit coupling", "program": "dft", "known_error": "In our tests on 54 crystals with direct gaps over 1.2 eV, it missed the refractive index measured below the gap by 3% on average, while Abbe numbers were about a quarter too high, and absorption near the edge was often only half the measured."}, "notes": ["If p, d or f levels of Te form a band edge, spin–orbit coupling mixes them, which can shrink the spread between polarisations.", "The onsets share the error of HSE06's gap. In our tests on 150 semiconductors to which it gave 1 to 4 eV, HSE06 missed the measured gap by 0.3 eV on average, and was up to about 1 eV too narrow in ionic ones.", "The remaining notes are on the crystal's structure and ground state.", "The gap in r²SCAN+rVV10 is typically 20 to 30% too narrow, by our tests.", "With spin–orbit coupling a gap in r²SCAN+rVV10 is usually too narrow, so it needn't be nearer the real one than the gap without."], "caution": "Some of these results are doubtful; see the notes after them.", "structure": {"cell": {"a": 4.691, "c": 15.849}, "sites": [["Ba", "4f", "1/3", "2/3", 0.6123], ["Te", "2c", "1/3", "2/3", 0.25], ["S", "2a", 0, 0, 0]], "relaxed_in": "r²SCAN+rVV10", "starting_structure": "a calculated one from the Alexandria database"}, "values": {"refractive_index_at_long_wavelengths": 2.24, "electronic_permittivity": 5.02, "refractive_index_at_589_nm": 2.4, "refractive_index_at_589_nm_by_polarisation": {"across c": 2.4, "along c": 2.41}, "birefringence_at_long_wavelengths": 0.03, "birefringence_at_589_nm": 0.009, "abbe_number": null, "onset_of_direct_absorption_at_1_per_μm_eV": 2.7, "onset_above_band_gap_eV": 0.39, "onset_of_direct_absorption_at_10_per_μm_eV": 3.2, "direct_absorption_at_589_nm_per_μm": 0, "efficiency_of_an_ideal_solar_cell_0.5_μm_thick_by_direct_absorption_percent": 7.2}, "ground_state": {"method": "r²SCAN+rVV10", "program": "dft", "energy_above_hull_meV_per_atom": 61, "magnetic_order": "none"}, "notes_on_the_results": {"notes": ["Every transition is moved up by 0.49 eV, which makes the least direct gap 2.70 eV, as in HSE06. The band gap in HSE06 is 2.31 eV, and without phonons nothing is absorbed between the two.", "The transition across r²SCAN+rVV10's least direct gap, at M, is allowed: its Kane energy 2|p|²/m is 1.22 eV, as a mean over polarisations (1.8 across c and 0.00 along c).", "Some polarisation reaches 1 per μm at 2.70 eV, and at 3.15 eV all of them do, a spread of 0.46 eV. By axis, it is first reached at 2.70 eV across c and 3.15 eV along c.", "Up to 10 eV, the mean ε₂, smoothed by 0.1 eV, has a peak of 7.1 at 5.9 eV.", "The mean index rises by 0.1882 from 656 to 486 nm, for an Abbe number of 7.5, which doesn't count, since the crystal absorbs at or near those wavelengths.", "Sunlight (AM1.5G) offers 8.8 mA/cm² above the band gap of 2.31 eV, of which a film 500 nm thick on a mirror, with no reflection at its front, absorbs 3.9 by direct transitions. With only the radiative loss of a perfect absorber with that gap, a film's efficiency would be 7.2%. With so indirect a gap a real film also absorbs with a phonon's help, as silicon does, and could be far more efficient.", "Spin–orbit coupling, which is left out, narrows the least direct gap by 0.10 eV, and may move the onsets by as much.", "The remaining notes are on the crystal's structure and ground state.", "Another structure of this formula, one from Alexandria in space group R-3m, lies 30 meV per atom below the crystal."]}, "run_times": {"this_property": ["HSE06 single point with band energies (8 atoms, 50 k-points, bands at 2 k-points): 19 s on 16 vCPUs (AMD EPYC).", "r²SCAN+rVV10 single point with independent-particle optics (8 atoms, 72 k-points, 114 bands, k·p interpolation between the k-points): 35 s on 4 vCPUs (AMD EPYC).", "r²SCAN+rVV10 single point with independent-particle optics (8 atoms, 72 k-points, 1 k-point for the optics, 38 empty bands): 18 s on 4 vCPUs (AMD EPYC).", "Together these used 8.6 vCPU-minutes."]}}